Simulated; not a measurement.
{"material": "amorphous Ge₁₆Ag₁₃Te₇₁", "family": "selector and phase-change alloys", "design": {"base": "Te", "second": "Ge", "second_percent": 16, "third": "Ag", "third_percent": 13, "fourth": null, "fourth_percent": 0}, "nominal_atomic_percent": {"Ag": 13.0, "Ge": 16.0, "Te": 71.0}, "method": "One cell of this glass, which learned potentials quenched from the melt and DFT then relaxed. One cell's values scatter about the glass's. The melts were cooled under a load, which was chosen to bring six trial glasses near their measured densities. So fast a quench leaves more disorder than a real glass has, and the composition may really crystallise or unmix. VASP then calculated the cells in r²SCAN+rVV10 at one k-point, without spin. A cell counts as relaxed if no force is over 0.15 eV/Å. A learned potential proposes how the ions follow a strain or a field, and directions in which it slides are pinned. That can leave one cell's modulus a fifth too high. The moduli are Voigt's averages, an upper bound. Neighbours are counted within 0.4 Å of the sum of their covalent radii but not across four-membered rings, and their means are over the atoms. The mean bond length averages each kind of bond's median. The formation energy is from the elements' crystals and molecules, whose runs had their own cutoff and k-meshes, with no correction. The electrons' responses are plain r²SCAN's. The spectrum is of independent electrons on a finer mesh, with the empty bands raised by HSE06's shift. Tauc's line is fitted where α is 100,000 to 400,000 per cm. The index is at 1550 nm, from that spectrum alone. The index leaves out the defects' absorption, below the Tauc gap or under 0.25 eV in r²SCAN. A nearly gapless cell's index can be a fifth from the others'.", "check_against_measurements": {"summary": "Against measurements on chalcogenide films and glasses, this method's mean error, and its root-mean-square error in a change, were: density 3% low and 4% (32 cases, and 1 with no value); Young's modulus 14% low and 20% (32 cases); index 7% high and 11% (18 cases); dielectric constant κ 4% high and 24% (8 cases, and 2 with no value); Tauc gap 22% low and 29% (27 cases). Over amorphous materials of all sorts, they were 1% high and 2% for 50 bond lengths, and 1% high and 13% for 53 coordination numbers. Between like materials the Tauc gap did no better than predicting no change. There were too few cases to judge dielectric constant κ. No formation energy or thermal conductivity was compared.", "properties": {"density": {"bar": "met", "least_change_taken_as_resolved": "10%"}, "Young's modulus": {"bar": "missed, with an error in a change of 20%, against a bar of 13% and 44% for predicting no change", "least_change_taken_as_resolved": "22%"}, "refractive index": {"bar": "missed, with an error in a change of 11%, against a bar of 3.5% and 22% for predicting no change", "least_change_taken_as_resolved": "13%"}, "mean bond length": {"bar": "missed, with an error in a change of 2.7% among films, against a bar of 2% and 22% for predicting no change", "least_change_taken_as_resolved": "4%"}, "mean coordination number": {"bar": "missed, with an error in a change of 13% (15% among films), against a bar of 10% and 69% for predicting no change", "least_change_taken_as_resolved": "17%"}}, "failed": {"Tauc gap, between like materials": "an error in a change of 29%, against a bar of 9% and 24% for predicting no change"}}, "atoms_in_the_cell": {"Ag": 14, "Ge": 16, "Te": 73}, "density_g_per_cm3": 6.118, "youngs_modulus_gpa": 27.372, "mean_coordination": 3.34, "mean_bond_length_angstrom": 2.812, "formation_energy_ev_per_atom": 0.051, "refractive_index": 4.729, "bulk_modulus_gpa": 22.026, "shear_modulus_gpa": 10.586, "hse06_gap_between_levels_at_gamma_ev": 0.296, "failures": ["It gave no response to a field. Its gap in r²SCAN is under 0.25 eV, which is too narrow for a finite field."], "structure_from_the_learned_potential": {"cubic_cell_side_angstrom": 14.613, "positions_angstrom": {"Ag": [[9.731, 0.789, 12.638], [8.336, 3.21, 11.737], [8.61, 6.915, 5.016], [11.756, 6.305, 4.174], [14.194, 6.321, 13.884], [3.767, 8.276, 11.063], [6.09, 13.623, 3.498], [11.985, 2.016, 14.295], [6.382, 7.377, 7.013], [2.119, 0.273, 12.711], [9.368, 0.158, 4.705], [3.642, 3.895, 9.81], [9.525, 8.997, 12.934], [1.693, 6.222, 1.103]], "Ge": [[12.884, 0.716, 11.02], [14.539, 3.571, 6.21], [5.233, 13.069, 9.543], [6.379, 6.187, 13.637], [2.181, 6.381, 8.088], [6.029, 9.343, 3.712], [7.204, 12.093, 13.042], [6.652, 1.797, 6.21], [13.969, 12.736, 8.295], [10.655, 4.584, 7.958], [3.559, 6.325, 4.262], [4.722, 9.395, 6.41], [0.205, 8.331, 1.26], [8.639, 10.788, 2.001], [13.08, 13.587, 4.69], [14.316, 6.018, 9.652]], "Te": [[1.005, 14.112, 4.621], [8.058, 14.497, 7.295], [9.76, 12.005, 4.077], [12.227, 8.782, 0.708], [9.131, 2.643, 8.97], [4.527, 0.181, 1.468], [12.133, 13.027, 2.299], [5.884, 5.401, 5.041], [4.491, 12.683, 12.214], [8.402, 14.482, 0.305], [2.688, 12.446, 8.597], [0.629, 9.479, 8.392], [4.776, 1.296, 9.684], [0.783, 1.07, 10.41], [7.642, 2.601, 14.573], [2.471, 3.909, 7.137], [10.161, 6.934, 9.167], [2.123, 6.431, 12.755], [5.73, 13.144, 6.232], [11.857, 8.969, 3.494], [8.2, 13.622, 11.031], [8.859, 8.67, 7.192], [1.685, 9.845, 14.282], [7.312, 9.784, 11.502], [5.602, 4.233, 12.032], [12.318, 14.059, 13.201], [6.095, 11.368, 1.874], [10.796, 1.076, 2.059], [13.096, 4.301, 0.809], [4.394, 10.228, 9.03], [11.842, 1.047, 5.732], [7.174, 1.575, 3.698], [14.251, 6.191, 5.451], [2.877, 10.559, 2.808], [12.131, 8.984, 12.017], [5.392, 8.608, 13.314], [4.617, 6.531, 9.106], [0.763, 0.323, 7.301], [0.033, 9.834, 3.457], [11.742, 11.321, 10.226], [4.946, 0.869, 12.503], [7.644, 10.819, 5.599], [13.08, 7.887, 7.783], [1.084, 9.195, 11.298], [3.197, 11.463, 5.481], [5.886, 5.449, 1.471], [1.457, 4.867, 3.549], [0.355, 0.814, 1.737], [10.742, 5.812, 1.397], [3.227, 3.805, 0.401], [11.45, 2.829, 11.678], [9.025, 6.228, 13.198], [7.869, 6.004, 10.521], [0.753, 2.5, 14.109], [8.224, 8.213, 2.505], [9.896, 11.409, 14.468], [0.552, 12.069, 11.267], [2.113, 13.542, 0.579], [9.109, 3.674, 2.253], [3.509, 2.403, 2.775], [6.983, 3.948, 7.624], [4.097, 7.719, 2.028], [2.46, 8.003, 5.924], [1.309, 4.13, 11.353], [4.188, 1.002, 6.495], [9.042, 11.415, 9.446], [11.717, 14.158, 9.001], [13.126, 3.783, 8.575], [12.819, 2.584, 3.528], [12.409, 6.194, 11.771], [14.213, 11.862, 13.913], [10.057, 4.57, 5.414], [12.656, 11.588, 6.24]]}}, "structure_relaxed_by_dft": {"cubic_cell_side_angstrom": 14.817, "positions_angstrom": {"Ag": [[10.149, 0.993, 13.273], [8.921, 2.976, 11.585], [9.173, 7.204, 5.128], [11.949, 6.307, 4.091], [14.427, 6.59, 14.115], [3.784, 8.425, 11.134], [6.439, 13.838, 3.599], [12.789, 1.754, 14.549], [6.289, 7.253, 7.185], [1.987, 0.049, 12.762], [9.497, 14.796, 4.75], [3.333, 3.841, 9.774], [9.552, 9.004, 13.035], [1.847, 6.505, 1.081]], "Ge": [[13.003, 0.64, 11.161], [14.477, 3.693, 6.304], [5.292, 13.459, 9.896], [6.311, 6.496, 14.018], [2.002, 6.407, 8.157], [6.258, 9.556, 3.956], [7.567, 12.102, 13.404], [6.794, 1.681, 6.252], [14.158, 12.915, 8.367], [10.781, 4.635, 7.997], [3.469, 6.38, 4.354], [4.716, 9.393, 6.397], [0.264, 8.602, 1.232], [8.8, 10.866, 2.125], [13.229, 13.741, 4.667], [14.434, 6.317, 9.848]], "Te": [[0.961, 14.263, 4.586], [8.174, 14.583, 7.407], [10.072, 12.106, 4.102], [12.444, 8.935, 0.685], [9.388, 2.516, 8.827], [4.46, 0.214, 1.8], [12.275, 13.154, 2.318], [5.746, 5.339, 5.155], [4.692, 13.393, 12.664], [8.259, 0.02, 0.178], [2.92, 12.513, 8.861], [0.614, 9.656, 8.475], [4.722, 1.37, 9.629], [0.69, 1.087, 10.543], [7.263, 2.46, 13.831], [2.253, 3.951, 7.121], [10.151, 6.808, 9.384], [2.172, 6.502, 13.02], [5.921, 13.117, 6.306], [12.185, 8.998, 3.45], [8.684, 13.742, 11.591], [8.763, 8.55, 7.494], [1.837, 10.011, 14.475], [7.417, 9.95, 11.542], [5.342, 4.7, 12.336], [12.483, 14.036, 13.297], [6.275, 11.567, 2.04], [10.857, 1.376, 1.882], [13.477, 4.374, 0.76], [4.54, 10.24, 9.01], [11.949, 1.015, 5.69], [7.445, 1.568, 3.746], [14.36, 6.299, 5.472], [2.909, 10.753, 2.693], [12.175, 9.258, 12.131], [5.379, 8.903, 13.399], [4.44, 6.479, 9.25], [0.788, 0.227, 7.317], [0.136, 10.052, 3.455], [11.883, 11.519, 10.209], [4.779, 1.361, 12.687], [7.869, 10.938, 5.821], [13.141, 8.106, 8.182], [1.123, 9.412, 11.284], [3.365, 11.557, 5.42], [6.042, 5.647, 1.671], [1.224, 5.14, 3.474], [0.171, 0.784, 1.744], [11.049, 5.84, 1.446], [3.421, 4.058, 0.731], [11.825, 2.836, 12.034], [8.908, 6.328, 13.432], [7.804, 5.648, 10.904], [0.983, 2.638, 14.297], [8.354, 8.296, 2.677], [10.014, 11.272, 14.699], [0.982, 12.275, 11.489], [2.039, 13.813, 0.625], [9.241, 3.749, 1.79], [3.385, 2.432, 2.983], [7.177, 3.86, 7.642], [4.188, 7.96, 2.234], [2.376, 8.096, 5.988], [1.314, 4.174, 11.691], [4.328, 0.922, 6.662], [9.107, 11.668, 9.705], [11.838, 14.333, 9.068], [13.283, 4.008, 8.755], [12.881, 2.605, 3.519], [12.586, 6.483, 12.063], [14.551, 12.019, 14.046], [10.214, 4.68, 5.441], [12.91, 11.756, 6.281]]}}, "run_times": ["melt and quench on the learned potential PET-MAD-S 1.6 (with VASP's single points, to correct its pressure), 6 runs (97 to 103 atoms): 4,667 to 5,150 s each on 4 vCPUs (AMD EPYC).", "r²SCAN+rVV10 relaxation in VASP, 6 runs (97 to 103 atoms): 595 to 1,476 s each on 16 vCPUs (AMD EPYC, Intel Xeon).", "r²SCAN response to a field in VASP, with no result, 3 runs: 94 to 268 s each on 16 vCPUs (Intel Xeon).", "r²SCAN+rVV10 elastic constants in VASP, 6 runs (97 to 103 atoms): 721 to 2,863 s each on 16 vCPUs (AMD EPYC, Intel Xeon).", "HSE06 levels in VASP, 4 runs (97 to 103 atoms): 231 to 299 s each on 16 vCPUs (AMD EPYC, Intel Xeon).", "r²SCAN optical spectrum in VASP, 4 runs (97 to 103 atoms): 450 to 691 s each on 16 vCPUs (AMD EPYC, Intel Xeon).", "r²SCAN response to a field in VASP (97 atoms): 4,845 s on 16 vCPUs (AMD EPYC).", "r²SCAN+rVV10 force constants in VASP (97 atoms): 442 s on 16 vCPUs (Intel Xeon)."]}